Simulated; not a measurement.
{"formula": "LaIr2Sn2", "space_group": "P4/nmm", "property": "orbital make-up of the electronic states", "method": {"name": "r²SCAN, with Löwdin's projections of the states", "program": "our DFT code", "known_error": "In our tests on 61 crystals, our DFT code and VASP agreed within 0.05 eV on a centre and 1 point on a share nine times in ten, but another choice of orbitals often changes a share by 10 to 60% of itself, and typically moves a centre by 0.1 eV, or by 0.3 for an early metal's d and 0.7 for a metal's p."}, "notes": ["Our DFT code projects the states on free atoms' orbitals, made orthogonal by Löwdin's method, and our own script averages over energy, so counts and shares are approximate.", "A shell's centre is the mean energy of the middle 80% of its filled states, over all its element's atoms, and its marks are the means around their 10% and 90% points. Its count includes its share of the bonds, so a formally empty shell has one too.", "Energies are from the Fermi level, and states are counted down to −12 eV, or −17 for La 5d, Sn 5s and Sn 5p. A shell may have gaps between its marks, so its centre is a mean and needn't be a level. Weight in a distant band can pull a mark far out, and the centre too.", "Densities of states are of both spins, and are converged to about 5%, except beside narrow peaks and in dips. Those at the Fermi level are averaged over about 0.1 eV, so beside a steep edge they take in its tail.", "The rest of the states lies in shells that aren't named, such as most elements' outer s, or in no orbital, as between the atoms. Most metals' empty p shells aren't projected on, so their neighbours' counts and shares take in part of that weight.", "The d shell of La is wide enough to take in part of the neighbours' states, so its weight in the filled states and at the Fermi level can be too high.", "The f shell of La is empty in the free atom, so its count is mixed in from other states, and its weight in the filled states and at the Fermi level depends much on the projection.", "These states are calculated without spin–orbit coupling, which would split Ir 5d and Sn 5p."], "values": {"filled_shells": {"La 5d": {"electrons_per_atom": 2.0, "centre_eV": -2.51, "lower_mark_eV": -7.1, "upper_mark_eV": -0.3}, "La 4f": {"electrons_per_atom": 0.2, "centre_eV": -1.71, "lower_mark_eV": -4.4, "upper_mark_eV": -0.2}, "Ir 5d": {"electrons_per_atom": 8.2, "centre_eV": -2.58, "lower_mark_eV": -4.5, "upper_mark_eV": -1.2}, "Sn 5s": {"electrons_per_atom": 1.3, "centre_eV": -8.07, "lower_mark_eV": -9.8, "upper_mark_eV": -3.3}, "Sn 5p": {"electrons_per_atom": 2.6, "centre_eV": -3.49, "lower_mark_eV": -6.2, "upper_mark_eV": -0.7}}, "states_at_the_fermi_level_per_eV_per_atom": 0.53, "mean_states_per_eV_per_atom_in_ranges_from_the_fermi_level": {"−1.5 to 0 eV": 0.6, "−0.3 to 0 eV": 0.63, "0 to 0.3 eV": 0.42, "0 to 1.5 eV": 0.49}, "shares_at_the_fermi_level_percent": {"Ir 5d": 34, "Sn 5p": 27, "La 5d": 26, "La 4f": 3, "Sn 5s": 3, "the rest": 7}, "states_at_the_fermi_level_per_eV_per_atom_of_its_element": {"La 5d": 0.68, "La 4f": 0.08, "Ir 5d": 0.45, "Sn 5s": 0.039, "Sn 5p": 0.36}}, "structure": {"origin_choice": 2, "cell": {"a": 4.484, "c": 10.897}, "sites": [["La", "2c", 0.25, 0.25, 0.2493], ["Ir", "2a", 0.75, 0.25, 0], ["Ir", "2c", 0.25, 0.25, 0.6327], ["Sn", "2b", 0.75, 0.25, 0.5], ["Sn", "2c", 0.25, 0.25, 0.8707]], "relaxed_in": "r²SCAN", "starting_structure": "a calculated one, made by putting other elements into a structure from the Materials Project or the Crystallography Open Database and relaxing it with the learned potential PET-OMat"}, "ground_state": {"method": "r²SCAN", "program": "our DFT code", "energy_above_hull_meV_per_atom": 0, "magnetic_order": "none"}, "notes_on_the_results": {"notes": ["Within 1.5 eV of the Fermi level the density of states, per eV and atom and averaged over about 0.1 eV, is highest (1.00) at the lower end of that range. Within 1.5 eV of the Fermi level it is lowest (0.35) at +1.40 eV."]}, "run_times": {"this_property": ["Our DFT code, r²SCAN single point with density of states (10 atoms, 256 k-points, 1,350-point k-mesh for the density of states): 17 s on 16 vCPUs (AMD EPYC)."]}}